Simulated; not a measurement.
{"title": "Mo dissolved in TaSi₂", "series": ["Guests in TaSi₂, between the sites", "Guests in TaSi₂, on the Si site", "Guests in TaSi₂, on the Ta site", "Mo in silicides, between the sites", "Mo in silicides, on a metal's site", "Mo in silicides, on a non-metal's site"], "method": "Plane-wave PAW DFT in our DFT code, in a neutral periodic cell of the ideal crystal, of fixed size, at 0 K, with no zero-point energy or spin–orbit coupling. The learned potential PET-OMat-S 1.0 proposed starting structures, and gives none of the values. r²SCAN relaxed them with quicker settings: a 2×2×2 k-mesh, a smearing of 0.2 eV, coarser grids, larger cores for a host's late metals, and plane waves that fade out around 390 eV. r²SCAN's energies are single points at those structures, on a 5×5×5 mesh (interpolated from a coarser one) with that cutoff at 450 eV and a search for lower electronic and magnetic states, and are extrapolated from a smearing of 0.1 eV to none. PBEsol, RPBE and optB86b-vdW gave single points on the coarse mesh, with spin only where r²SCAN has moments and with those structures stretched to each one's own lattice, and take r²SCAN's correction for the mesh. Tantalum has 13 valence electrons.", "definitions": "A solution energy is that of putting one guest atom in the crystal, and is positive where that costs energy. The guest comes from body-centred cubic Mo. A removed host atom goes to a reservoir at either of two limits. Each is where the host meets that pure element (body-centred cubic Ta; diamond-cubic Si) or, if that comes first, where the other element's vacancies cost nothing. Each method has its own limits, which are named as in r²SCAN. These are outer bounds, which ignore antisites, the host's other compounds and any that the guest would form. A relaxation volume is by how much the defect would swell the crystal at a fixed shape (which the bulk modulus also assumes), from the cell's pressure. The strain energy is roughly what that swelling would take off the solution energy, and hasn't been taken off. A route's highest saddle includes the making of any vacancy, and so is its activation energy in equilibrium, along its easiest direction. Routes and sites that aren't listed aren't compared, and may be lower.", "known_errors": "These solution energies haven't been checked against measurements. Interstitials' barriers in compounds haven't been checked against measurements. In compounds, activation energies were on average 51% off the measured ones, and 9 of 10 were too high. That misses our mark for the values. In tests, a final mesh 1.6 times as dense moved 9 solution energies by 0.03 eV on average (0.9% of their size, and 0.06 eV at most). Cells of twice the size moved 15 solution energies by 0.05 eV on average (1.4% of their size, and 0.19 eV at most). VASP in our DFT code's place moved 9 solution energies by 0.01 eV on average (0.3% of their size, and 0.03 eV at most).", "doubts": ["Some of these results are doubtful; see the notes after them."], "host": {"name": "TaSi₂", "structure": "CrSi₂ type", "space_group": "P6_222 (180)", "r²SCAN lattice constants, Å": [4.777, 4.777, 6.556], "r²SCAN bulk modulus, GPa": 196, "supercell": "162 sites, at least 13.11 Å from their images", "formation energy, eV per atom": {"r²SCAN": -0.46, "PBEsol": -0.58, "RPBE": -0.44, "optB86b-vdW": -0.45}, "r²SCAN mean Bader charges, e": {"Ta": 0.94, "Si": -0.47}, "r²SCAN chemical potentials, in eV from the pure elements'": {"Ta-rich": {"Ta": 0.0, "Si": -0.69}, "Si-rich": {"Ta": -1.38, "Si": 0.0}}}, "sites": {"on the Ta site": {"solution energy, eV": {"against pure Ta": {"r²SCAN": 0.22, "PBEsol": 0.17, "RPBE": 0.17, "optB86b-vdW": 0.2}, "Ta-rich": {"r²SCAN": 0.22, "PBEsol": 0.17, "RPBE": 0.17, "optB86b-vdW": 0.2}, "Si-rich": {"r²SCAN": -1.16, "PBEsol": -1.58, "RPBE": -1.16, "optB86b-vdW": -1.17}}, "agreement": "r²SCAN, PBEsol, RPBE and optB86b-vdW put its value against pure Ta from 0.17 to 0.22 eV, a spread of 23% of r²SCAN's value.", "in r²SCAN": {"guest's nearest atoms' distances, Å": {"Si": [2.58, 2.58, 2.58, 2.58, 2.71, 2.71, 2.71, 2.71, 2.8, 2.81], "Ta": [3.26, 3.26, 3.26, 3.26]}, "guest's Bader charge, e": 0.27, "guest's Bader volume, Å³": 14.9, "guest's moment, μB": 0.0, "relaxation volume, Å³": -3.1, "those distances in the perfect crystal, Å": {"Si": [2.6, 2.6, 2.6, 2.6, 2.72, 2.72, 2.72, 2.72, 2.83, 2.83], "Ta": [3.24, 3.24, 3.24, 3.24]}, "guest's distance from the site, Å": 0.0, "largest move of a host atom, Å": 0.03, "strain energy of the fixed cell, eV": 0.0, "atoms around the guest (x y z from it, Å)": "Si -1.24 -0.64 2.17; Si 1.24 0.64 2.17; Si -1.24 0.64 -2.17; Si 1.24 -0.64 -2.17; Si -2.37 1.30 0.01; Si -2.37 -1.31 -0.01; Si 2.37 -1.30 0.01; Si 2.37 1.31 -0.01; Si 0.00 -2.80 0.00; Si 0.00 2.81 0.00; Ta 1.21 -2.08 2.20; Ta -1.21 2.08 2.20; Ta -1.21 -2.08 -2.20; Ta 1.21 2.08 -2.20"}}, "on the Si site": {"solution energy, eV": {"against pure Si": {"r²SCAN": 2.35, "PBEsol": 2.46, "RPBE": 2.15, "optB86b-vdW": 2.22}, "Ta-rich": {"r²SCAN": 1.66, "PBEsol": 1.59, "RPBE": 1.49, "optB86b-vdW": 1.54}, "Si-rich": {"r²SCAN": 2.35, "PBEsol": 2.46, "RPBE": 2.15, "optB86b-vdW": 2.22}}, "agreement": "r²SCAN, PBEsol, RPBE and optB86b-vdW put its value against pure Si from 2.15 to 2.46 eV, a spread of 13% of r²SCAN's value.", "in r²SCAN": {"guest's nearest atoms' distances, Å": {"Si": [2.62, 2.62, 2.68, 2.69, 2.78, 3.15, 3.15, 3.26, 3.27], "Ta": [2.65, 2.65, 2.66, 2.83, 2.84]}, "guest's Bader charge, e": 0.04, "guest's Bader volume, Å³": 15.1, "guest's moment, μB": 0.0, "relaxation volume, Å³": 6.5, "those distances in the perfect crystal, Å": {"Si": [2.55, 2.55, 2.62, 2.83, 2.83, 3.15, 3.15], "Ta": [2.6, 2.6, 2.72, 2.72, 2.83]}, "guest's distance from the site, Å": 0.21, "largest move of a host atom, Å": 0.11, "strain energy of the fixed cell, eV": 0.01, "atoms around the guest (x y z from it, Å)": "Si -1.32 0.54 2.19; Si -0.19 -1.41 -2.20; Ta 1.09 -0.79 2.28; Ta -0.15 1.34 -2.28; Ta 2.30 1.33 0.00; Si 2.28 -1.41 0.01; Si -0.08 2.69 -0.01; Si -2.41 -1.39 0.00; Ta -0.13 -2.83 -0.03; Ta -2.52 1.32 0.02; Si 2.26 -0.11 -2.19; Si 1.03 2.02 2.18; Si -1.32 -2.05 2.17; Si -2.44 -0.11 -2.18"}}, "added, as an interstitial": {"solution energy, eV": {"r²SCAN": 5.14, "PBEsol": 5.1, "RPBE": 4.7, "optB86b-vdW": 4.8}, "agreement": "r²SCAN, PBEsol, RPBE and optB86b-vdW put it from 4.70 to 5.14 eV, a spread of 9% of r²SCAN's value.", "in r²SCAN": {"form": "The guest lies off the sites, 1.74 Å from the nearest.", "guest's nearest atoms' distances, Å": {"Si": [2.24, 2.24, 2.26, 2.26], "Ta": [2.62, 2.62, 2.81, 2.82]}, "guest's Bader charge, e": -1.12, "guest's Bader volume, Å³": 16.5, "guest's moment, μB": 0.0, "relaxation volume, Å³": 25.9, "atoms around the guest (x y z from it, Å)": "Si 1.67 0.56 -1.38; Si -1.67 0.56 1.39; Si -1.50 -1.04 -1.33; Si 1.51 -1.03 1.34; Ta -1.32 1.99 -1.08; Ta 1.31 1.99 1.09; Ta 1.28 -2.26 -1.09; Ta -1.27 -2.26 1.10; Ta 0.01 -0.14 -3.24; Ta 0.00 -0.14 3.25", "strain energy of the fixed cell, eV": 0.18}}}, "compared": {"Ta-rich": {"lowest of these sites": {"r²SCAN": "Ta site", "PBEsol": "Ta site", "RPBE": "Ta site", "optB86b-vdW": "Ta site"}, "each route's highest saddle over the guest on its lowest site, eV": {"as an interstitial": {"r²SCAN": 6.03, "PBEsol": 6.03, "RPBE": 5.67, "optB86b-vdW": 5.76}, "by Ta vacancies": {"r²SCAN": 9.09, "PBEsol": 8.86, "RPBE": 8.29, "optB86b-vdW": 8.46}}, "lowest of these routes": {"r²SCAN": "as an interstitial", "PBEsol": "as an interstitial", "RPBE": "as an interstitial", "optB86b-vdW": "as an interstitial"}}, "Si-rich": {"lowest of these sites": {"r²SCAN": "Ta site", "PBEsol": "Ta site", "RPBE": "Ta site", "optB86b-vdW": "Ta site"}, "each route's highest saddle over the guest on its lowest site, eV": {"as an interstitial": {"r²SCAN": 7.41, "PBEsol": 7.78, "RPBE": 7.01, "optB86b-vdW": 7.13}, "by Ta vacancies": {"r²SCAN": 7.71, "PBEsol": 7.11, "RPBE": 6.95, "optB86b-vdW": 7.1}}, "lowest of these routes": {"r²SCAN": "as an interstitial", "PBEsol": "by Ta vacancies", "RPBE": "by Ta vacancies", "optB86b-vdW": "by Ta vacancies"}}}, "notes_on_the_results": {"doubts": ["The route by Ta vacancies has doubts, which its own record lists."]}, "run_times": ["r²SCAN relaxation of the perfect supercell, in our DFT code (162 atoms): 145 s on 16 vCPUs (AMD EPYC).", "r²SCAN single points at the full cutoff, on the fine mesh with a search for lower electronic states, and on the coarse mesh, in our DFT code, 5 runs (162 to 163 atoms): 478 to 1,244 s each on 32 vCPUs (AMD EPYC, Intel Xeon).", "single points in PBEsol, RPBE, optB86b-vdW, in our DFT code, 4 runs (162 to 163 atoms): 154 to 592 s each on 8 vCPUs (AMD EPYC).", "relaxations of a reference crystal or molecule in each functional, in our DFT code, 8 runs (1 to 9 atoms): 5 to 46 s each on 8 vCPUs (AMD EPYC).", "a search for single sites' forms with the learned potential PET-OMat-S 1.0, which only proposes structures, 2 runs (162 atoms): 47 to 53 s each on 4 vCPUs (Intel Xeon).", "r²SCAN relaxations of one site, in our DFT code, 2 runs (162 atoms): 396 to 489 s each on 8 vCPUs (AMD EPYC).", "a search for forms and paths with the learned potential PET-OMat-S 1.0, which only proposes structures (163 atoms): 1,390 s on 8 vCPUs (Intel Xeon).", "a stretch of the search for the lowest path, which is many r²SCAN relaxations and elastic bands, in our DFT code, 6 runs (163 atoms): 3 to 3,958 s each on 16 vCPUs (AMD EPYC, Intel Xeon)."]}